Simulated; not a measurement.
{"formula": "Ta2WSe6", "space_group": "C2/m", "property": "Bader charges", "method": {"name": "r²SCAN+rVV10, with Bader's analysis of the density", "program": "our DFT code", "known_error": "In our tests on over 100 crystals, our DFT code's and VASP's mean charges of an element differed by 0.01 e in the median, and by about 0.3 e at most, in perchlorates, where our DFT code's match a calculation with all the electrons."}, "notes": ["Sites are numbered by element in the order of the structure's list, and are given only where an element's atoms differ by 0.05 e or more.", "A Bader charge is not an oxidation state: in a salt it's usually smaller, and in an alloy it also counts how the atoms share the space.", "Our own script averages the atoms' charges, and gives any maximum of the density on a bond between two like atoms of a non-metal or metalloid to those atoms.", "Electrons between the atoms, as in an electride, count as an atom's unless the density has a maximum there.", "The values leave out spin–orbit coupling."], "structure": {"cell": {"a": 16.442, "b": 3.444, "c": 7.513, "beta": 111.42}, "sites": [["Ta", "4i", 0.3527, 0, 0.7094], ["W", "2a", 0, 0, 0], ["Se", "4i", 0.1679, 0, 0.0628], ["Se", "4i", 0.1738, 0, 0.5669], ["Se", "4i", 0.4907, 0, 0.2499]], "relaxed_in": "r²SCAN+rVV10", "starting_structure": "a calculated one from the Alexandria database"}, "values": {"mean_charges_e": {"Ta": 1.75, "W": 0.95, "Se": -0.74}, "charges_of_unlike_sites_e": {"Se1": -0.73, "Se2": -0.82, "Se3": -0.68}, "mean_basin_volumes_Å3": {"Ta": 13.0, "W": 15.2, "Se": 26.1}}, "ground_state": {"method": "r²SCAN+rVV10", "program": "our DFT code", "energy_above_hull_meV_per_atom": 61, "magnetic_order": "none"}, "run_times": {"this_property": ["Our DFT code, r²SCAN+rVV10 single point with Bader charges (9 atoms, 450 k-points): 18 s on 16 vCPUs (AMD EPYC)."]}}